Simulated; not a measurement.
{"material": "amorphous SiO₂/largely crystalline HfO₂ with an oxide layer of 50% Mg and 50% Y", "family": "dipole layers between amorphous silica and largely crystalline hafnia", "design": {"dopant": "Mg", "codopant": "Y", "share": 50}, "added_cations_1e14_per_cm2": {"Mg": 3.63, "Y": 3.63}, "method": "Learned potentials made this structure. NEP89 quenched the two films, and PET-MAD relaxed them, and then, with every mass set to 25 u, melted the middle of the stack at 5000 K, held it at 3200 K for 4.5 ps, cooled it to 1400 K in 9 ps and then to 100 K, and relaxed it. r²SCAN at 500 eV (PAW, Γ point, dipole correction) then relaxed it for up to 12 steps, towards 0.12 eV/Å. Atoms tagged 0 stayed where the potentials put them, and those tagged 2 moved as one body. The undoped stacks' and crystalline oxides' values were calculated beforehand in the DFT code, with the same PAW files. A threshold shift is the vacuum step of a blank, which is the same stack with a layer of HfO₂, less this stack's.", "check_against_measurements": "This method missed its check: for six elements, differences between mean shifts were 0.32 V off, where 0.25 was allowed and predicting no change gives 0.44. That supports a large change's direction, and not its size. The other quantities are unchecked. Measured with Y alone, in other stacks: −0.14 V for 0.1 nm of its oxide, and −0.22 V for 0.7 nm (Zheng et al., IEEE Transactions on Electron Devices, 2022).", "limits": "There is no silicon channel, gate metal or fixed charge, and the layer was put at the interface by hand. The potentials have no explicit long-range electrostatics. PET-MAD's energies favour large dipoles more than r²SCAN's do, so it probably exaggerates differences between layers. The slab's free faces can set its gap. The melt's height is fixed by an assumed volume for each oxide, which the added thickness mostly repeats.", "note": "This is one small glass. Its step scatters from glass to glass by 0.6 to 1.2 V, depending on the layer, so only the mean of many is a prediction. A state's shares are as the DFT code divides it among the atoms, and another division would give other shares.", "zero_of_the_shifts": "The blank only adds HfO₂ to HfO₂, which should shift nothing, yet its vacuum step lies 0.26 ± 0.05 V from that of the stack with no layer, for an unknown cause. So the zero of these shifts is unsure by about that much, and those from the blank were mostly more negative than the measured ones.", "threshold_shift_of_all_cells_V": {"mean": -0.422, "standard_error": 0.072, "cells": 128, "mean_from_the_stack_with_no_layer": -0.158}, "r2SCAN": {"vacuum_step_hafnia_less_silica_eV": -0.801, "slab_gap_eV": 3.914, "highest_filled_state_shares": {"O": 0.95, "Si": 0.0, "Hf": 0.05, "Mg": 0.0, "Y": 0.01}, "lowest_empty_state_shares": {"O": 0.4, "Si": 0.0, "Hf": 0.6, "Mg": 0.0, "Y": 0.0}, "threshold_shift_V": -0.465, "largest_force_left_eV_per_angstrom": 0.118, "dopants": {"Mg": {"effective_coordination_number": 4.44, "oxygen_bond_angstrom": 2.039, "share_of_its_oxygens_on_Si": 0.64, "share_of_its_oxygens_on_Hf": 0.57}, "Y": {"effective_coordination_number": 5.88, "oxygen_bond_angstrom": 2.29, "share_of_its_oxygens_on_Si": 0.2, "share_of_its_oxygens_on_Hf": 0.85}}, "Si_O_Si_bridges": 42, "oxygens_on_one_Si": 12, "O_O_bonds": 0}, "structure_from_the_learned_potentials": {"cell_angstrom": [10.5, 10.5, 29.0], "elements": "O O Si O O O O O O Si Si O Si Si Si O O O Si O O O Si O O O Si Si O O Si O O O Si O Si O O Si O O O O O Si O Si O Si Si O O Si Si Si O O O O O Si O O O O Si Si O O O O Hf O O Hf Hf O O Hf O O O Hf O O O O O O O O O Hf O O O Hf Hf O O Hf O Hf O O Hf O Hf O Hf O O O Hf O Hf Hf O O O O O Hf Hf O Hf Hf Hf Hf O O O O O O Hf O O O O Hf O O Mg Mg Y O O Y Y O Y O O O Mg O Mg O O O", "tags": "011110111000001011111011111000010110111000100010011000110110111011010101211221211111222112112222112221111222212121111222221121121111112211222222111111111111111111", "positions_angstrom": [[4.499, 5.243, 8.267], [2.117, 2.386, 9.674], [4.675, 3.36, 11.867], [6.349, 9.122, 10.607], [5.878, 7.724, 12.764], [5.368, 9.921, 8.097], [9.808, 7.115, 13.341], [10.376, 0.324, 13.275], [10.006, 2.908, 9.884], [0.792, 3.009, 8.918], [7.914, 2.068, 6.643], [8.447, 5.785, 8.777], [2.76, 0.124, 5.903], [0.438, 2.083, 6.133], [8.733, 6.069, 10.359], [2.792, 8.955, 5.49], [0.862, 3.938, 11.822], [10.1, 6.894, 10.719], [9.866, 3.487, 11.384], [7.45, 6.809, 10.923], [0.941, 8.78, 12.081], [0.823, 3.657, 5.748], [2.143, 4.943, 11.787], [6.213, 1.099, 10.101], [5.853, 0.157, 12.715], [8.024, 0.772, 14.269], [2.847, 1.161, 10.504], [3.788, 9.513, 8.291], [1.086, 4.467, 8.199], [6.609, 2.054, 5.638], [2.963, 7.455, 6.32], [2.774, 5.281, 10.328], [4.731, 3.863, 6.013], [4.0, 1.983, 11.34], [4.326, 5.47, 9.848], [4.02, 1.155, 5.484], [0.647, 3.621, 15.678], [1.634, 6.327, 12.415], [4.886, 6.92, 10.346], [8.201, 5.135, 7.32], [9.337, 1.757, 5.89], [6.716, 5.608, 6.751], [1.752, 0.673, 11.568], [8.079, 3.522, 7.347], [2.84, 0.066, 7.522], [6.01, 0.874, 8.513], [5.14, 4.312, 10.632], [5.057, 2.26, 6.171], [9.622, 5.495, 6.549], [8.943, 0.917, 12.944], [6.616, 0.066, 11.289], [3.342, 8.028, 7.798], [1.396, 0.926, 5.443], [5.08, 5.308, 6.738], [1.308, 10.207, 12.79], [8.809, 6.961, 14.608], [7.493, 1.018, 7.834], [0.417, 3.966, 17.278], [3.381, 4.24, 12.657], [1.676, 6.366, 6.337], [2.327, 10.164, 14.0], [6.102, 7.636, 11.17], [9.119, 2.544, 12.497], [4.261, 6.503, 5.94], [3.454, 10.274, 9.795], [7.071, 2.889, 15.319], [0.707, 5.04, 6.687], [0.354, 7.302, 12.134], [0.707, 1.94, 7.715], [1.774, 2.561, 15.304], [5.08, 1.998, 7.784], [8.207, 0.229, 11.663], [8.929, 4.741, 22.018], [5.102, 9.849, 19.903], [5.371, 7.886, 15.182], [3.678, 2.154, 23.124], [7.178, 2.155, 23.126], [10.255, 0.875, 17.187], [5.427, 6.103, 23.499], [0.148, 7.721, 19.714], [1.834, 9.978, 19.876], [8.661, 7.298, 19.213], [1.917, 4.61, 20.024], [4.88, 7.068, 16.892], [0.174, 8.878, 21.742], [8.93, 3.299, 23.548], [3.677, 8.877, 21.739], [3.92, 8.861, 17.391], [9.474, 9.651, 19.687], [3.682, 6.155, 21.54], [6.304, 5.676, 17.575], [8.078, 8.411, 14.904], [7.172, 8.876, 21.741], [8.922, 9.99, 22.025], [7.176, 6.157, 21.54], [8.923, 0.855, 23.498], [2.959, 6.243, 17.473], [0.914, 6.266, 16.991], [5.425, 9.993, 22.028], [7.182, 3.627, 21.732], [1.927, 3.296, 23.542], [0.161, 3.852, 19.285], [7.7, 0.14, 17.042], [7.506, 2.767, 19.677], [8.715, 4.5, 19.932], [0.178, 6.157, 21.539], [5.43, 4.743, 22.017], [5.426, 0.858, 23.504], [0.174, 7.4, 23.128], [9.376, 2.084, 19.596], [3.676, 7.401, 23.128], [4.812, 7.191, 19.244], [8.922, 8.545, 23.553], [5.577, 4.852, 19.978], [8.548, 1.783, 16.294], [1.529, 2.214, 19.353], [6.822, 6.557, 19.292], [0.176, 2.154, 23.122], [1.925, 6.101, 23.495], [3.68, 3.625, 21.73], [1.926, 0.854, 23.495], [0.174, 0.906, 21.539], [8.834, 4.721, 11.286], [0.218, 0.636, 19.099], [7.172, 7.401, 23.129], [1.369, 5.06, 15.265], [3.62, 2.076, 19.368], [1.925, 9.988, 22.023], [6.348, 9.335, 14.272], [3.566, 5.552, 19.363], [0.486, 8.192, 17.759], [5.73, 1.942, 19.164], [6.604, 8.195, 17.787], [2.185, 7.329, 19.834], [3.683, 0.906, 21.541], [1.925, 8.544, 23.551], [3.456, 8.825, 19.324], [7.733, 2.985, 17.727], [7.173, 0.907, 21.542], [0.178, 3.626, 21.728], [5.423, 8.548, 23.557], [1.929, 4.74, 22.017], [8.926, 6.103, 23.497], [5.428, 3.301, 23.543], [5.8, 6.253, 14.128], [5.844, 1.786, 14.241], [5.641, 3.706, 16.793], [5.889, 3.23, 12.877], [4.355, 2.562, 15.321], [8.732, 8.694, 17.332], [3.081, 0.828, 15.672], [4.689, 5.36, 15.478], [5.703, 10.347, 17.802], [3.828, 3.75, 18.348], [9.678, 3.238, 15.114], [0.195, 5.87, 18.762], [8.058, 3.855, 13.955], [5.37, 0.104, 15.419], [3.213, 4.105, 14.841], [7.737, 5.783, 14.272], [9.639, 6.751, 15.993], [3.58, 0.878, 17.871]]}, "structure_after_r2SCAN": {"cell_angstrom": [10.5, 10.5, 29.0], "elements": "O O Si O O O O O O Si Si O Si Si Si O O O Si O O O Si O O O Si Si O O Si O O O Si O Si O O Si O O O O O Si O Si O Si Si O O Si Si Si O O O O O Si O O O O Si Si O O O O Hf O O Hf Hf O O Hf O O O Hf O O O O O O O O O Hf O O O Hf Hf O O Hf O Hf O O Hf O Hf O Hf O O O Hf O Hf Hf O O O O O Hf Hf O Hf Hf Hf Hf O O O O O O Hf O O O O Hf O O Mg Mg Y O O Y Y O Y O O O Mg O Mg O O O", "tags": "011110111000001011111011111000010110111000100010011000110110111011010101211221211111222112112222112221111222212121111222221121121111112211222222111111111111111111", "positions_angstrom": [[4.499, 5.243, 8.267], [2.108, 2.379, 9.682], [4.526, 3.289, 11.847], [6.21, 9.036, 10.553], [5.71, 7.649, 12.722], [5.368, 9.921, 8.097], [9.631, 6.985, 13.316], [10.257, 0.223, 13.22], [9.969, 2.879, 9.826], [0.792, 3.009, 8.918], [7.914, 2.068, 6.643], [8.447, 5.785, 8.777], [2.76, 0.124, 5.903], [0.438, 2.083, 6.133], [8.616, 5.988, 10.373], [2.792, 8.955, 5.49], [0.717, 3.892, 11.802], [9.994, 6.767, 10.725], [9.737, 3.398, 11.338], [7.32, 6.73, 10.902], [0.749, 8.681, 11.998], [0.823, 3.657, 5.748], [2.003, 4.89, 11.754], [6.16, 1.059, 10.106], [5.712, 0.057, 12.661], [7.885, 0.639, 14.189], [2.76, 1.094, 10.496], [3.788, 9.513, 8.291], [1.086, 4.467, 8.199], [6.609, 2.054, 5.638], [2.963, 7.455, 6.32], [2.644, 5.24, 10.298], [4.731, 3.863, 6.013], [3.882, 1.869, 11.411], [4.206, 5.403, 9.834], [4.02, 1.155, 5.484], [0.296, 3.422, 15.548], [1.513, 6.259, 12.423], [4.749, 6.841, 10.35], [8.201, 5.135, 7.32], [9.337, 1.757, 5.89], [6.716, 5.608, 6.751], [1.58, 0.572, 11.445], [8.079, 3.522, 7.347], [2.84, 0.066, 7.522], [6.01, 0.874, 8.513], [4.981, 4.203, 10.589], [5.057, 2.26, 6.171], [9.622, 5.495, 6.549], [8.817, 0.791, 12.882], [6.507, -0.04, 11.258], [3.342, 8.028, 7.798], [1.396, 0.926, 5.443], [5.08, 5.308, 6.738], [1.158, 10.1, 12.676], [8.536, 6.788, 14.503], [7.493, 1.018, 7.834], [0.072, 3.734, 17.155], [3.235, 4.163, 12.605], [1.676, 6.366, 6.337], [2.209, 10.012, 13.846], [5.973, 7.562, 11.141], [8.982, 2.394, 12.376], [4.261, 6.503, 5.94], [3.419, 10.232, 9.791], [6.729, 2.672, 15.242], [0.707, 5.04, 6.687], [0.204, 7.197, 12.14], [0.707, 1.94, 7.715], [1.426, 2.371, 15.168], [5.08, 1.998, 7.784], [8.099, 0.052, 11.62], [8.514, 4.497, 21.881], [4.699, 9.624, 19.779], [5.128, 7.733, 15.123], [3.262, 1.91, 22.987], [6.762, 1.911, 22.989], [9.902, 0.679, 17.086], [5.012, 5.859, 23.362], [-0.23, 7.487, 19.602], [1.411, 9.708, 19.751], [8.284, 7.073, 19.117], [1.526, 4.367, 19.888], [4.537, 6.863, 16.782], [-0.242, 8.634, 21.605], [8.515, 3.055, 23.411], [3.262, 8.633, 21.602], [3.56, 8.645, 17.266], [9.064, 9.431, 19.555], [3.266, 5.911, 21.403], [5.959, 5.459, 17.459], [7.826, 8.242, 14.812], [6.757, 8.632, 21.604], [8.507, 9.746, 21.888], [6.76, 5.913, 21.403], [8.508, 0.611, 23.361], [2.596, 6.026, 17.336], [0.546, 6.044, 16.888], [5.01, 9.749, 21.891], [6.767, 3.383, 21.595], [1.511, 3.052, 23.405], [-0.236, 3.634, 19.15], [7.329, -0.098, 16.848], [7.108, 2.53, 19.56], [8.298, 4.281, 19.798], [-0.237, 5.913, 21.402], [5.015, 4.499, 21.88], [5.011, 0.614, 23.368], [-0.241, 7.156, 22.991], [8.977, 1.854, 19.484], [3.261, 7.157, 22.991], [4.428, 6.961, 19.116], [8.506, 8.301, 23.416], [5.177, 4.597, 19.84], [8.222, 1.57, 16.189], [1.138, 1.98, 19.251], [6.457, 6.319, 19.182], [-0.239, 1.91, 22.985], [1.51, 5.857, 23.358], [3.265, 3.381, 21.593], [1.511, 0.61, 23.358], [-0.242, 0.662, 21.402], [8.671, 4.604, 11.238], [-0.171, 0.414, 19.0], [6.757, 7.157, 22.992], [1.007, 4.866, 15.148], [3.223, 1.864, 19.234], [1.51, 9.744, 21.886], [6.102, 9.2, 14.242], [3.162, 5.326, 19.223], [0.111, 7.965, 17.656], [5.342, 1.714, 18.991], [6.248, 7.98, 17.714], [1.805, 7.076, 19.69], [3.268, 0.662, 21.404], [1.51, 8.3, 23.414], [3.07, 8.592, 19.19], [7.382, 2.763, 17.628], [6.758, 0.663, 21.405], [-0.237, 3.382, 21.591], [5.008, 8.304, 23.42], [1.514, 4.496, 21.88], [8.511, 5.859, 23.36], [5.013, 3.057, 23.406], [5.53, 6.121, 14.048], [5.508, 1.629, 14.135], [5.311, 3.488, 16.712], [5.756, 3.164, 12.839], [4.021, 2.419, 15.186], [8.366, 8.469, 17.241], [2.771, 0.682, 15.563], [4.376, 5.203, 15.361], [5.34, 10.134, 17.692], [3.425, 3.523, 18.196], [9.327, 3.052, 14.99], [-0.196, 5.638, 18.645], [7.67, 3.668, 13.855], [5.042, -0.034, 15.317], [2.878, 3.966, 14.777], [7.463, 5.634, 14.101], [9.274, 6.51, 15.918], [3.19, 0.646, 17.761]]}, "run_times": ["melt and quench of 2 cells with the learned potential PET-MAD, 64 runs (162 atoms): 3,751 to 5,517 s each on 4 vCPUs (AMD EPYC).", "r²SCAN relaxation, 128 runs (162 atoms): 134 to 1,151 s each on 16 vCPUs (AMD EPYC, Intel Xeon).", "HSE06 single point, 4 runs (162 atoms): 426 to 586 s each on 16 vCPUs (AMD EPYC)."]}